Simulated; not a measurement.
{"formula": "Bi12TiO20", "space_group": "I23", "property": "the elastic constants, and the bulk, shear and Young's moduli", "method": {"name": "small strains, starting from the crystal as relaxed in LAK", "program": "VASP 6.6.1", "run_in": "LAK", "as_run": ["VASP strained the relaxed crystal, in LAK."], "in_general": "The cell is strained slightly along each independent direction, its atoms are relaxed, and the elastic constants are read from the stresses, in the ground state's own method and magnetic order. The moduli are Hill's means for a dense polycrystal at 0 K. They say how a perfect crystal gives at first, and nothing of when it yields or breaks. Our DFT code, VASP or ABINIT gives the forces and stresses, and our own scripts fit the constants to them. Outside our DFT code they also relax the atoms, and they correct VASP's stress for its cutoff."}, "notes": ["VASP strained the relaxed crystal, in LAK."], "structure": {"cell": {"a": 10.39}, "sites": [["Bi", "24f", 0.0166, 0.1782, 0.3179], ["Ti", "2a", 0, 0, 0], ["O", "8c", 0.1925, 0.1925, 0.1925], ["O", "8c", 0.3979, 0.3979, 0.3979], ["O", "24f", 0.0139, 0.3666, 0.7459]], "relaxed_in": "LAK", "starting_structure": "a calculated one from the Materials Project"}, "values": {"bulk_modulus_in_GPa": 57, "shear_modulus_in_GPa": 29, "Young's_modulus_in_GPa": 75}, "notes_on_the_results": {"notes": ["Elastic constants in GPa (atoms relaxed under strains of about 1%): C₁₁ = 116, C₁₂ = 26.8, C₄₄ = 21.8.", "A polycrystal, by Hill's mean: bulk modulus 56.7 GPa, shear modulus 29.3 GPa, Young's modulus 74.9 GPa, Poisson's ratio 0.28."]}, "run_times": {"this_calculation": ["The learned potential PET-OMat, finite-difference Hessian to precondition DFT's relaxation, 3 runs (33 atoms): 10 to 11 s each on 4 vCPUs (AMD EPYC), summing to 31 s.", "VASP, LAK relaxation in a fixed cell for the elastic constants, 3 runs (33 atoms, 32 k-points): from 12 min (2 steps) to 90 min (11 steps) on 16 vCPUs (AMD EPYC), summing to 2.8 h.", "Together these used 44 vCPU-hours."]}}